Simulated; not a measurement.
{"series": "CCCHC(C)O*, on the clean faces of conductors", "what_changes": "the face", "about": "These values are gathered from the members' own records, and the series may have further members that aren't given here. A pair of members is compared in the methods that have both. The methods disagree on it if two put it in opposite orders, each by more than any stated margin, and it's otherwise too close to tell if one is within that margin. Signs are counted likewise. A percentage is null where the mean size is within the margin. Agreement between methods doesn't show that they're right.", "quantities": [{"quantity": "the energy of 5 CH4(g) + H2O(g) → CCCHC(C)O* + 10.5 H2(g), in eV", "methods_and_checks": ["Plane-wave PAW DFT. rev-vdW-DF2 made the structures and vibrations, from starts that learned potentials proposed, and r²SCAN+rVV10, optB88-vdW and RPBE are single points on those structures. optB88-vdW is close kin to rev-vdW-DF2, so their agreement shows little, and RPBE has no dispersion, so it binds large fragments too weakly. A star marks what is adsorbed. Each fragment is alone in its cell on a clean face, where a film that grows is crowded and rough. Energies are electronic, with no zero-point energy unless they say so. Against 9 binding energies of H, O and small molecules on Ru, Rh and Ir, derived from measurements, the mean absolute error was 0.33 eV (29% of the mean size) in rev-vdW-DF2, 0.49 (43%) in r²SCAN+rVV10, 0.33 (29%) in optB88-vdW and 0.29 (25%) in RPBE. In rev-vdW-DF2, all of them were too strong. RPBE's error is mostly that of NH₃ and two alkanes, which it binds too weakly or not at all. In rev-vdW-DF2, 7 differences between them of over 0.2 eV (0.61 on average) were 25% off, and 100% had the right sign. So rev-vdW-DF2 missed our pass mark (0.2 eV and 25%, with differences under 50% off and 85% right in sign). Trends between faces are barely tested. No measured case had a halogen, a precursor or a large ligand, or was on Mo or a compound."], "members": [{"member": "Rh(100)", "rev-vdW-DF2": 6.25, "r²SCAN+rVV10": 6.86, "optB88-vdW": 6.38, "RPBE": 8.03}, {"member": "η₂-CuAl(001)", "note": "It moves an atom of the slab by 0.79 Å, so it doesn't simply lie on the face as that was cut.", "rev-vdW-DF2": 7.23, "r²SCAN+rVV10": 8.25, "optB88-vdW": 6.88, "RPBE": 8.95}], "agreement": {"margin": 0.05, "all methods but RPBE": {"on_each_member's_sign": {"agree": 2, "disagree": 0}, "on_each_pair's_order": {"agree": 1, "disagree": 0}}, "all methods": {"on_each_member's_sign": {"agree": 2, "disagree": 0}, "on_each_pair's_order": {"agree": 1, "disagree": 0}}, "r²SCAN+rVV10 against rev-vdW-DF2": {"on_each_member's_sign": {"agree": 2, "disagree": 0}, "on_each_pair's_order": {"agree": 1, "disagree": 0}, "mean_difference": 0.815, "mean_absolute_difference_as_percent_of_the_mean_size": 12.1, "mean_absolute_difference_in_changes_between_members_as_percent_of_their_mean_size": 41.8}, "optB88-vdW against rev-vdW-DF2": {"on_each_member's_sign": {"agree": 2, "disagree": 0}, "on_each_pair's_order": {"agree": 1, "disagree": 0}, "mean_difference": -0.11, "mean_absolute_difference_as_percent_of_the_mean_size": 3.6, "mean_absolute_difference_in_changes_between_members_as_percent_of_their_mean_size": 49.0}, "RPBE against rev-vdW-DF2": {"on_each_member's_sign": {"agree": 2, "disagree": 0}, "on_each_pair's_order": {"agree": 1, "disagree": 0}, "mean_difference": 1.75, "mean_absolute_difference_as_percent_of_the_mean_size": 26.0, "mean_absolute_difference_in_changes_between_members_as_percent_of_their_mean_size": 6.1}}}]}